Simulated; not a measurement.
{"formula": "C8H9Cl2NO4", "space_group": "P-1", "property": "relaxed structure and formation energy", "method": {"name": "r²SCAN+rVV10", "program": "dft", "known_error": "On molecular and organic crystals with hydrogen in our tests, none with a Hubbard U, it put 14 formation energies 0.1 eV per atom below their measured enthalpies, and made volumes 5% too small, on average. Its competing phases and elements may have used any of our builds. Put on one zero, their energies agreed within 0.13 meV per atom in nine of ten, but about one magnetic run in fifty ended in another state."}, "notes": ["The hull is built from a list of measured and predicted phases of these elements, in the same method. Most of those were relaxed by a learned potential and then loosely by DFT, which in a few left the potential's cell as it was.", "The formation energy leaves out zero-point energy, which matters with so much hydrogen, and in our tests those of compounds rich in N–H bonds lay 0.06 to 0.19 eV per atom below their measured enthalpies.", "The cohesive energy is relative to free atoms, and not to free molecules.", "An organic compound can lie far above the hull and still keep, since its bonds change only over high barriers.", "The groups are judged by their atoms' distances, and leave out bonds to metals.", "A label such as C1 counts that element's sites, in the structure's order.", "The formation energy is relative to graphite, H₂ molecules, O₂ molecules, N₂ molecules and Cl₂ molecules.", "Our list of phases has no other structure of this formula, so none was compared."], "caution": "Some of these results are doubtful; see the notes after them.", "values": {"formation_energy_eV_per_atom": -0.43, "energy_above_hull_meV_per_atom": 258, "cohesive_energy_eV_per_atom": 4.66, "band_gap_eV": 1.53, "gap_is_direct": true, "least_direct_gap_eV": 1.53, "density_g_per_cm3": 1.73, "volume_Å3_per_atom": 10.17, "magnetic_order": "none", "covalent_groups_of_non_metals_per_formula_unit": {"C6HCl2O4": 1, "C2H8N": 1}, "dimensions_of_bonding": 0, "is_polar": false, "nearest_neighbours_Å": {"H–O": 0.99, "H–N": 1.03, "C–H": 1.09, "C–O": 1.22, "C–C": 1.36, "C–Cl": 1.72}, "neighbours": {"C1 and C2": "2 C at 1.36 to 1.44 Å (120 to 123° apart) and 1 Cl at 1.72 to 1.73 Å", "C3, C4, C5 and C6": "1 O at 1.22 to 1.31 Å and 2 C at 1.36 to 1.55 Å", "C7": "2 H at 1.09 Å (108° apart), 1 N at 1.49 Å and 1 C at 1.51 Å (N–C–C 110°)", "C8": "3 H at 1.09 Å and 1 C at 1.51 Å", "H1, H2, H3, H5 and H9": "1 C at 1.09 Å", "H4, H7 and H8": "1 N at 1.03 to 1.04 Å, facing 1 O at 1.85 to 1.90 Å (N–H···O 149 to 155°)", "H6": "1 O at 0.99 Å, facing 1 O at 1.93 Å (O–H···O 137°)", "O1, O2 and O3": "1 C at 1.22 to 1.25 Å", "O4": "1 H at 0.99 Å and 1 C at 1.31 Å", "N": "3 H (2 at 1.03 and 1 at 1.04 Å) and 1 C at 1.49 Å", "Cl1 and Cl2": "1 C at 1.72 to 1.73 Å"}, "lowest_mixture_of_other_formulas": [{"formula": "C", "share_of_atoms": 0.292}, {"formula": "NH4Cl", "space_group": "P-43m", "share_of_atoms": 0.25, "formation_energy_eV_per_atom": -0.706, "structure_is_from": "the Materials Project"}, {"formula": "(H3O)Cl·2H2O", "space_group": "Cc", "share_of_atoms": 0.229, "formation_energy_eV_per_atom": -1.036, "structure_is_from": "the Materials Project"}, {"formula": "CO2", "space_group": "Pa-3", "share_of_atoms": 0.125, "formation_energy_eV_per_atom": -1.384, "structure_is_from": "the Materials Project"}, {"formula": "(H3O)Cl", "space_group": "R3m", "share_of_atoms": 0.104, "formation_energy_eV_per_atom": -0.969, "structure_is_from": "the Materials Project"}], "energy_above_that_mixture_meV_per_atom": 258}, "measured": ["Measured at 303 K: a = 7.190 Å, b = 7.201 Å, c = 10.348 Å, α = 98.47°, β = 95.59° and γ = 92.95° (Ishida and Kashino, Acta Crystallographica C, 2000; COD 2010966). The relaxed volume is 7.2% smaller. In the measured cell, the relaxed fractional coordinates put every atom but H within 0.16 Å of its measured place, and every H within 0.33 Å. A measured place of H is often rough, above all where it was found with X-rays, which hardly see H and put it too near the atom that it is bonded to.", "Measured: volume 10.96 Å³/atom (303 K, diffraction)."], "structure": {"cell": {"a": 6.882, "b": 7.011, "c": 10.304, "alpha": 99.49, "beta": 95.47, "gamma": 89.68}, "sites": [["C", "2i", 0.0163, 0.2522, 0.0357], ["C", "2i", 0.0168, 0.2943, 0.7617], ["C", "2i", 0.1529, 0.8063, 0.0485], ["C", "2i", 0.1551, 0.7813, 0.1951], ["C", "2i", 0.174, 0.3523, 0.8496], ["C", "2i", 0.1785, 0.3351, 0.9934], ["C", "2i", 0.3901, 0.7929, 0.6387], ["C", "2i", 0.4456, 0.249, 0.4491], ["H", "2i", 0.2994, 0.6651, 0.6359], ["H", "2i", 0.2969, 0.9086, 0.6103], ["H", "2i", 0.3518, 0.1218, 0.4415], ["H", "2i", 0.366, 0.8741, 0.8454], ["H", "2i", 0.356, 0.3678, 0.4214], ["H", "2i", 0.4292, 0.4562, 0.8915], ["H", "2i", 0.4354, 0.2442, 0.1888], ["H", "2i", 0.4521, 0.0153, 0.2115], ["H", "2i", 0.495, 0.7113, 0.4482], ["O", "2i", 0.3032, 0.83, 0.2685], ["O", "2i", 0.3022, 0.8768, 0.0162], ["O", "2i", 0.3296, 0.3981, 0.0648], ["O", "2i", 0.3316, 0.4267, 0.8143], ["N", "2i", 0.4702, 0.8562, 0.7785], ["Cl", "2i", 0.0246, 0.2217, 0.1995], ["Cl", "2i", 0.0167, 0.314, 0.5975]], "relaxed_in": "r²SCAN+rVV10", "before_relaxation": {"source": "a measured one from the Crystallography Open Database", "space_group": "P-1", "cell": {"a": 7.19, "b": 7.201, "c": 10.348, "alpha": 98.47, "beta": 95.59, "gamma": 92.95}, "sites": [["C", "2i", 0.0239, 0.2533, 0.0328], ["C", "2i", 0.031, 0.2896, 0.7603], ["C", "2i", 0.14, 0.8047, 0.05], ["C", "2i", 0.1408, 0.7821, 0.1957], ["C", "2i", 0.1817, 0.3432, 0.846], ["C", "2i", 0.1849, 0.3293, 0.9896], ["C", "2i", 0.3897, 0.8071, 0.6481], ["C", "2i", 0.459, 0.2401, 0.4387], ["H", "2i", 0.305, 0.703, 0.647], ["H", "2i", 0.31, 0.929, 0.617], ["H", "2i", 0.376, 0.123, 0.437], ["H", "2i", 0.376, 0.88, 0.847], ["H", "2i", 0.394, 0.35, 0.412], ["H", "2i", 0.423, 0.431, 0.885], ["H", "2i", 0.444, 0.241, 0.178], ["H", "2i", 0.467, 0.027, 0.197], ["H", "2i", 0.483, 0.723, 0.468], ["O", "2i", 0.2838, 0.8273, 0.2687], ["O", "2i", 0.2877, 0.874, 0.0176], ["O", "2i", 0.335, 0.3862, 0.059], ["O", "2i", 0.3409, 0.4132, 0.8098], ["N", "2i", 0.4691, 0.8609, 0.7878], ["Cl", "2i", 0.0297, 0.2284, 0.1976], ["Cl", "2i", 0.0308, 0.3078, 0.5959]]}}, "notes_on_the_results": {"notes": ["DFT reaches this structure both by itself and after a learned potential has taken the relaxation's first steps. No distortion of lower symmetry was looked for, except any that an order of spins or orbitals brings, so the crystal may be unstable against one.", "Its volume ends 7% smaller than in the measured structure from which it began. The calculation leaves out thermal and zero-point expansion.", "The strongest bonds, judged by their lengths, form separate C₆HO₄Cl₂ and C₂H₈N groups, and the shortest contact between those is H–O at 1.85 Å. Between atoms other than H it is O–O at 2.73 Å.", "No moments survive from a start with parallel spins.", "The band gap is direct, at a point near k = (0, 0.48, −0.32). The valence bands are as high at the zone-boundary point k = (0, 0.5, 0), to within 0.01 eV. The conduction bands are as low at the zone-boundary point k = (0, 0.5, −0.5), to within 0.01 eV. Here k is in the reciprocal axes of the conventional cell.", "In our tests on crystals of molecules, so narrow a gap in r²SCAN+rVV10 was typically 25 to 40% narrower than HSE06's, which may itself be too narrow."]}, "run_times": {"relaxation_and_ground_state": ["The learned potential PET-MAD, first guess at the structure, which DFT may not use (48 atoms): 35 s on 4 vCPUs (AMD EPYC).", "r²SCAN+rVV10 single point, 2 runs (48 atoms, spin-polarised): 12 s (18 k-points) and 18 s (24 k-points) on 16 vCPUs (Intel Xeon).", "r²SCAN+rVV10 relaxation, 5 runs (48 atoms): from 9 s (24 k-points, 2 steps) to 35 s (12 k-points, 10 steps) on 16 vCPUs (Intel Xeon), summing to 2.2 min.", "r²SCAN+rVV10 single point with band energies, 3 runs (48 atoms, 24 k-points): from 10 s (bands at 30 k-points) to 27 s (bands at 108 k-points) on 16 vCPUs (Intel Xeon), summing to 51 s.", "Together these used 60 vCPU-minutes."]}}